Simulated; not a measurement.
{"material": "Cr₃Si on F-terminated diamond(110)", "family": "contacts to diamond", "design": {"semiconductor": "diamond", "face": "(110)", "contact": "Cr3Si", "termination": "F"}, "name": "Cr₃Si on F-terminated diamond(110)", "semiconductor": "diamond", "semiconductor_face": "(110)", "contact": "Cr3Si", "contact_structure": "A15", "contact_space_group": "Pm-3n", "spin": "none, so any magnetic order is left out", "terminating_element": "F", "segregated_element": null, "method": "Periodic cells of alternating semiconductor and contact, each with two interfaces and its own orientation of the contact, which takes the strain. The learned potential PET-MAD chose each cell's endings and arrangement. Our DFT code then relaxed all but the semiconductor's middle in r²SCAN (PAW, 480 eV). A barrier joins r²SCAN's Fermi level to the bulk's HSE06 band edges through the electrostatic potential in that middle, with spin–orbit coupling in the valence edge. It and the interface energy are means of the cell's two interfaces. The interface energy is against the bulk semiconductor and the strained contact, whose strain energy is the learned potential's, at the chemical potentials given, which are in the middle of any range that is left free, and against the pure element for any added atoms. That with no reservoir has each cell at the potentials that favour it least, of those that the two crystals allow. A relaxation has settled once its forces are under 0.12 eV/Å and the next step promises under 0.03 eV, or once they are under 0.35 eV/Å and two steps have gained under 0.03 eV.", "check_against_measurements": {"summary": "This method failed its comparison with measurements on such contacts. Against published hole barriers of 38 contacts on bare or terminated diamond, it was 0.62 eV off (root mean square), and 0.31 eV too high on average. The difference between two contacts or terminations was 0.66 eV off, which ties with the 0.67 eV of predicting none. Compounds and interface energies are unchecked. That comparison came before terminated faces were made to keep their order, and a rerun of most of those cases was no better. The calculated gap is 5.30 eV, against a measured 5.47 (as quoted by Baumann and Nemanich, Journal of Applied Physics 83, 2072, 1998). So these values are this method's, and aren't known to be a real contact's.", "properties": {}}, "notes": ["with one cell, the barrier is that of the arrangement found, and another search could give a different one", "the interface energy includes the added atoms' binding, against their own gas or crystal, so it can be negative", "every interface is clean and at 0 K; the search lets the outer 3 to 4 Å of each crystal mix, which for a reactive metal can take up most or all of the contact, as that may be only 11 Å thick", "the search is short and can miss the lowest arrangement, and the barriers have no image lowering or band bending", "the k-mesh is shifted to leave out the zone's centre, so states at a band's very edge aren't sampled; a negative barrier means that the Fermi level lies in the band, and its size is rough", "VASP supplied the band edges' small steps from the k-mesh to the true extrema, and the spin–orbit shift", "each face has one terminating atom for each of its outer atoms, and the search favoured arrangements that keep that layer on it under the contact"], "electron_barrier_eV": 0.37, "hole_barrier_eV": 4.93, "hse06_band_gap_eV": 5.3, "interface_energy_J_per_m2": -1.56, "interface_energy_with_no_reservoir_J_per_m2": -1.42, "values_are": "means over the cells", "cells_without_a_result": 0, "barrier_standard_error_eV": 0.23, "barrier_standard_error_is": "from the 0.23 eV by which such a contact's cells usually scatter", "chemical_potentials_against_the_elements_eV": {"C": 0.0, "Cr": -0.23, "Si": -0.7}, "cells": [{"contact_face": "(110)", "contact_strains_percent": [-2.6, -2.6], "area_angstrom2": 26.9, "formula": "C90Cr22F12Si8", "electron_barrier_eV": 0.37, "hole_barrier_eV": 4.93, "interface_energy_J_per_m2": -1.56, "k_mesh": [6, 4, 1], "largest_force_eV_per_angstrom": 0.328, "relaxation_settled": true, "thickest_mixed_layer_angstrom": 0.0, "contact_atoms": 30, "contact_atoms_over_3.6_angstrom_from_the_semiconductors": 30, "structure_from_the_learned_potential": {"lattice_angstrom": [[2.518, 3.561, 0.0], [-5.035, 3.561, 0.0], [1.217, 1.804, 35.467]], "species": ["Cr", "Cr", "Cr", "Cr", "Cr", "Cr", "Si", "Si", "Cr", "Cr", "F", "F", "F", "F", "F", "F", "C", "C", "C", "C", "C", "C", "C", "C", "C", "C", "C", "C", "C", "C", "C", "C", "C", "C", "C", "C", "C", "C", "C", "C", "C", "C", "C", "C", "C", "C", "C", "C", "C", "C", "C", "C", "C", "C", "C", "C", "C", "C", "C", "C", "C", "C", "C", "C", "C", "C", "C", "C", "C", "C", "C", "C", "C", "C", "C", "C", "C", "C", "C", "C", "C", "C", "C", "C", "C", "C", "C", "C", "C", "C", "C", "C", "C", "C", "C", "C", "C", "C", "C", "C", "C", "C", "C", "C", "C", "C", "F", "F", "F", "F", "F", "F", "Cr", "Cr", "Si", "Si", "Cr", "Cr", "Cr", "Cr", "Cr", "Cr", "Si", "Si", "Cr", "Cr", "Cr", "Cr", "Cr", "Cr", "Si", "Si"], "cartesian_positions_angstrom": [[0.102, 3.944, -15.949], [0.137, 1.25, -15.95], [-2.404, 4.381, -15.154], [-3.667, 2.6, -15.146], [-1.209, 2.199, -14.342], [1.463, 2.991, -14.33], [-0.448, 4.33, -13.538], [0.679, 0.881, -13.522], [-2.516, 3.124, -12.874], [-2.271, 5.638, -12.772], [-2.543, 6.582, -10.755], [-2.511, 3.038, -10.746], [0.003, 3.065, -10.688], [-1.239, 1.198, -10.578], [-1.277, 4.761, -10.578], [-3.794, 4.725, -10.538], [-2.521, 2.619, -9.392], [-2.532, 6.182, -9.394], [-0.006, 2.634, -9.388], [-1.26, 1.795, -9.366], [-1.27, 5.365, -9.358], [1.246, 1.798, -9.342], [-2.521, 3.576, -8.194], [-0.008, 0.017, -8.197], [-0.003, 3.574, -8.184], [-3.782, 4.435, -8.164], [1.255, 4.438, -8.171], [-1.262, 4.439, -8.166], [-2.524, 2.664, -6.923], [-2.526, 6.224, -6.927], [-0.008, 2.663, -6.919], [1.253, 1.774, -6.911], [-1.267, 1.776, -6.915], [-1.267, 5.34, -6.914], [-2.522, 3.558, -5.663], [-0.003, -0.003, -5.666], [-3.779, 4.445, -5.658], [-0.006, 3.558, -5.662], [-1.266, 4.447, -5.661], [1.255, 4.443, -5.661], [-2.518, 2.667, -4.403], [-0.002, 2.669, -4.401], [-2.517, 6.227, -4.404], [-1.26, 1.777, -4.406], [-1.259, 5.338, -4.404], [1.258, 1.778, -4.405], [-2.518, 3.561, -3.147], [-1.259, 4.451, -3.147], [-2.518, 7.121, -3.147], [-3.777, 4.451, -3.147], [0.0, 3.561, -3.147], [-1.259, 0.89, -3.147], [-1.259, 5.341, -1.888], [-2.518, 2.67, -1.888], [-3.777, 5.341, -1.888], [-2.518, 6.231, -1.888], [-1.259, 1.78, -1.888], [0.0, 2.67, -1.888], [-2.518, 3.561, -0.629], [-1.259, 4.451, -0.629], [-2.518, 7.121, -0.629], [-3.777, 4.451, -0.629], [0.0, 3.561, -0.629], [1.259, 4.451, -0.629], [-1.259, 5.341, 0.629], [-2.518, 2.67, 0.629], [-3.777, 5.341, 0.629], [-2.518, 6.231, 0.629], [-1.259, 1.78, 0.629], [0.0, 2.67, 0.629], [-2.518, 3.561, 1.888], [-1.259, 4.451, 1.888], [-2.518, 7.121, 1.888], [-3.777, 4.451, 1.888], [0.0, 3.561, 1.888], [1.259, 4.451, 1.888], [-1.259, 5.341, 3.147], [-2.518, 2.67, 3.147], [-3.777, 5.341, 3.147], [-2.518, 6.231, 3.147], [-1.259, 1.78, 3.147], [0.0, 2.67, 3.147], [-0.004, 3.562, 4.404], [-1.259, 4.454, 4.401], [1.255, 4.451, 4.402], [-2.517, 3.566, 4.406], [-3.777, 4.454, 4.401], [-0.001, 0.005, 4.407], [-1.256, 5.343, 5.659], [-0.001, 2.671, 5.664], [-1.259, 1.78, 5.658], [-3.775, 5.344, 5.656], [-2.514, 6.23, 5.668], [-2.513, 2.672, 5.668], [-3.778, 4.442, 6.906], [-1.254, 4.444, 6.917], [1.256, 4.438, 6.912], [0.0, 3.576, 6.935], [-2.516, 3.588, 6.938], [-0.001, 0.024, 6.94], [1.252, 1.799, 8.089], [-1.259, 5.369, 8.108], [-1.254, 1.794, 8.106], [-2.524, 6.186, 8.134], [-2.51, 2.628, 8.136], [-0.002, 2.634, 8.136], [-3.787, 4.733, 9.292], [-1.269, 4.759, 9.325], [-1.249, 1.201, 9.318], [0.007, 3.056, 9.439], [-2.51, 3.042, 9.496], [-2.539, 6.593, 9.497], [-2.311, 5.668, 11.517], [-2.56, 3.152, 11.613], [-4.4, 4.47, 12.26], [-0.488, 4.356, 12.276], [1.421, 3.017, 13.069], [-1.254, 2.228, 13.078], [-3.708, 2.628, 13.886], [-2.448, 4.407, 13.894], [0.092, 1.277, 14.687], [0.06, 3.97, 14.688], [-1.813, 2.623, 15.495], [-3.077, 6.188, 15.498], [-3.71, 3.964, 16.301], [-1.177, 4.843, 16.301], [-1.185, 0.844, 17.104], [0.073, 2.624, 17.105], [-2.437, 3.064, 17.906], [-2.45, 5.743, 17.906], [-4.336, 4.407, 18.708], [-0.554, 4.402, 18.711]]}, "structure_relaxed_in_r2scan": {"lattice_angstrom": [[2.518, 3.561, 0.0], [-5.035, 3.561, 0.0], [1.214, 1.852, 36.706]], "species": ["Cr", "Cr", "Cr", "Cr", "Cr", "Cr", "Si", "Si", "Cr", "Cr", "F", "F", "F", "F", "F", "F", "C", "C", "C", "C", "C", "C", "C", "C", "C", "C", "C", "C", "C", "C", "C", "C", "C", "C", "C", "C", "C", "C", "C", "C", "C", "C", "C", "C", "C", "C", "C", "C", "C", "C", "C", "C", "C", "C", "C", "C", "C", "C", "C", "C", "C", "C", "C", "C", "C", "C", "C", "C", "C", "C", "C", "C", "C", "C", "C", "C", "C", "C", "C", "C", "C", "C", "C", "C", "C", "C", "C", "C", "C", "C", "C", "C", "C", "C", "C", "C", "C", "C", "C", "C", "C", "C", "C", "C", "C", "C", "F", "F", "F", "F", "F", "F", "Cr", "Cr", "Si", "Si", "Cr", "Cr", "Cr", "Cr", "Cr", "Cr", "Si", "Si", "Cr", "Cr", "Cr", "Cr", "Cr", "Cr", "Si", "Si"], "cartesian_positions_angstrom": [[0.093, 3.902, -16.626], [0.115, 1.217, -16.626], [-2.412, 4.338, -15.829], [-3.67, 2.559, -15.83], [-1.231, 2.168, -14.993], [1.436, 2.953, -14.991], [-0.427, 4.271, -14.103], [0.637, 0.846, -14.102], [-2.508, 3.074, -13.589], [-2.317, 5.606, -13.614], [-2.518, 6.685, -10.635], [-2.512, 3.124, -10.647], [0.018, 3.128, -10.633], [-1.259, 1.281, -10.61], [-1.267, 4.837, -10.605], [-3.782, 4.832, -10.602], [-2.52, 2.642, -9.384], [-2.517, 6.202, -9.379], [0.002, 2.644, -9.381], [-1.259, 1.807, -9.377], [-1.26, 5.366, -9.37], [1.26, 1.804, -9.372], [-2.519, 3.574, -8.183], [0.002, 0.016, -8.183], [-0.002, 3.575, -8.181], [-3.775, 4.442, -8.178], [1.258, 4.436, -8.178], [-1.261, 4.442, -8.173], [-2.516, 2.665, -6.927], [-2.522, 6.228, -6.923], [-0.0, 2.667, -6.924], [1.257, 1.775, -6.919], [-1.257, 1.776, -6.921], [-1.26, 5.338, -6.914], [-2.521, 3.554, -5.667], [-0.003, -0.004, -5.664], [-3.779, 4.448, -5.662], [-0.001, 3.552, -5.663], [-1.26, 4.444, -5.66], [1.255, 4.447, -5.665], [-2.52, 2.67, -4.404], [-0.003, 2.666, -4.401], [-2.519, 6.228, -4.403], [-1.262, 1.776, -4.407], [-1.26, 5.337, -4.405], [1.258, 1.776, -4.405], [-2.518, 3.561, -3.147], [-1.259, 4.451, -3.147], [-2.518, 7.121, -3.147], [-3.777, 4.451, -3.147], [0.0, 3.561, -3.147], [-1.259, 0.89, -3.147], [-1.259, 5.341, -1.888], [-2.518, 2.67, -1.888], [-3.777, 5.341, -1.888], [-2.518, 6.231, -1.888], [-1.259, 1.78, -1.888], [0.0, 2.67, -1.888], [-2.518, 3.561, -0.629], [-1.259, 4.451, -0.629], [-2.518, 7.121, -0.629], [-3.777, 4.451, -0.629], [0.0, 3.561, -0.629], [1.259, 4.451, -0.629], [-1.259, 5.341, 0.629], [-2.518, 2.67, 0.629], [-3.777, 5.341, 0.629], [-2.518, 6.231, 0.629], [-1.259, 1.78, 0.629], [0.0, 2.67, 0.629], [-2.518, 3.561, 1.888], [-1.259, 4.451, 1.888], [-2.518, 7.121, 1.888], [-3.777, 4.451, 1.888], [0.0, 3.561, 1.888], [1.259, 4.451, 1.888], [-1.259, 5.341, 3.147], [-2.518, 2.67, 3.147], [-3.777, 5.341, 3.147], [-2.518, 6.231, 3.147], [-1.259, 1.78, 3.147], [0.0, 2.67, 3.147], [-0.0, 3.562, 4.404], [-1.258, 4.456, 4.404], [1.259, 4.453, 4.406], [-2.516, 3.561, 4.405], [-3.777, 4.453, 4.403], [-0.0, -0.001, 4.407], [-1.261, 5.343, 5.661], [0.001, 2.669, 5.661], [-1.26, 1.782, 5.663], [-3.776, 5.336, 5.661], [-2.522, 6.234, 5.667], [-2.518, 2.672, 5.667], [-3.774, 4.441, 6.916], [-1.261, 4.441, 6.91], [1.257, 4.437, 6.914], [-0.003, 3.575, 6.925], [-2.517, 3.574, 6.932], [0.001, 0.017, 6.932], [1.262, 1.8, 8.107], [-1.258, 5.356, 8.104], [-1.258, 1.803, 8.112], [-2.514, 6.194, 8.126], [-2.521, 2.633, 8.135], [0.004, 2.639, 8.129], [-3.777, 4.788, 9.315], [-1.249, 4.78, 9.316], [-1.243, 1.249, 9.33], [0.012, 3.09, 9.397], [-2.536, 3.079, 9.42], [-2.535, 6.637, 9.406], [-2.366, 5.682, 12.235], [-2.552, 3.142, 12.221], [-4.436, 4.476, 12.751], [-0.481, 4.348, 12.753], [1.396, 3.022, 13.625], [-1.275, 2.239, 13.628], [-3.715, 2.632, 14.468], [-2.458, 4.41, 14.467], [0.07, 1.289, 15.265], [0.049, 3.974, 15.265], [-1.824, 2.629, 16.057], [-3.091, 6.194, 16.055], [-3.727, 3.974, 16.864], [-1.188, 4.849, 16.863], [-1.198, 0.85, 17.671], [0.061, 2.631, 17.672], [-2.447, 3.069, 18.481], [-2.468, 5.754, 18.482], [-4.35, 4.414, 19.289], [-0.564, 4.408, 19.286]]}}], "notes_on_the_results": {"notes": ["the search could add or remove atoms at the chemical potentials given, as if from a reservoir, and the interface energy includes what that gained; had the two crystals been their only source, with pure elements left over, the same cells would give −1.42 J/m², or less if those elements reacted in turn"]}, "run_times": ["structure search with the learned potential PET-MAD (132 atoms): 846 s on 16 vCPUs (Intel Xeon).", "r²SCAN relaxation in our DFT code (132 atoms): 703 s on 16 vCPUs (Intel Xeon).", "r²SCAN single point in our DFT code (132 atoms): 395 s on 16 vCPUs (Intel Xeon)."]}